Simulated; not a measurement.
{"series": "Added Cl atoms in amorphous Ga–Zn oxide (Ga:Zn = 2:1)", "what_changes": "the site", "about": "These values are gathered from the members' own records, and the series may have further members that aren't given here. A pair of members is compared in the methods that have both. The methods disagree on it if two put it in opposite orders, each by more than any stated margin, and it's otherwise too close to tell if one is within that margin. Signs are counted likewise. A percentage is null where the mean size is within the margin. Agreement between methods doesn't show that they're right.", "quantities": [{"quantity": "the formation energy at charge −1, in eV", "methods_and_checks": ["Plane-wave PAW DFT in our DFT code, in periodic amorphous cells of about 72 metal atoms that a learned potential quenched and r²SCAN relaxed. r²SCAN found the structures, and the hybrids are single points there. DD-PBE0 has 1/ε∞ of exact exchange, and HISS is a double range-separated hybrid. Each site is an O that was chosen at random, apart from its cell's others. \"HSE06, relaxed\" is no single point, but has each structure converged again in HSE06. At each charge DFT relaxed starting structures about the site. Where a first round of those gave a form of the wanted sort, with an even number of electrons, a learned potential proposed more. The lowest form of that sort was taken, which needn't be the lowest in the cell. Where hops were searched, it then settled, step by step, into any lower minimum that it reaches with its charge kept, either over less than 0.2 eV or, if that minimum is no hop away, by a way no higher than its lowest hop. The film wasn't annealed about it. Only the ion Cl⁻ was searched, between the film's atoms or in the place of an O that it pushes out. The first starts lay within about 3.5 Å of the chosen O, and were followed wherever they relaxed to. A formation energy has the Fermi level at the same method's conduction edge, counts Cl from ½Cl₂ at rest, and has Kumagai and Oba's correction for a charge's images. A site that has no such form, as one that traps nothing, has no value. At 30 sites of ten such defects in three compositions, r²SCAN's search was repeated with up to twice the starts and other random shakes. Of their 55 forms, 51 kept their energy within 0.05 eV. The other four differed by 0.3 to 0.5 eV (20 to 35% of r²SCAN's mean gap), two each way, so a search can miss a lower form. In cells four times as large, relaxed again in r²SCAN at the lower cutoff and with no new search, 55 formation energies moved by 0.13 eV, and 39 levels by 0.12 (root mean squares; both about 9% of that gap). Those of charged added O, of two holes and of two trapped electrons moved by up to 0.5. At the same structures, 16 r²SCAN levels differed in VASP by 0.04 eV, and 47 formation energies by 0.08 (root mean squares; 3 and 6% of that gap). No energy or level of this defect in an amorphous film was compared with a measurement, so those and their trends with composition are unchecked. In crystals, the enthalpies of making ZnCl₂, GaCl₃ and InCl₃ from their metals' oxides and Cl₂, with O₂ given off, were compared with measured ones, at 298 K and with r²SCAN's harmonic modes. HSE06's were 0.06 eV off for each Cl (a root mean square; 25% of these small enthalpies), within our bar of 0.2 eV, r²SCAN's 28%, DD-PBE0's 24% and HISS's 9%. HSE06's changes between metals were off by 12% of the measured changes, within our bar of 50%. None has dispersion, which would lower these open crystals, so errors may cancel there. HSE06's gap of amorphous InGaZnO₄ is 21% under measured ones, and DD-PBE0's and HISS's are 8 to 9% over."], "members": [{"member": "cell 1, site 114", "note": "Its own metals are Ga. A form of it settled lower while its hops were searched.", "r²SCAN": -1.84, "HSE06": -1.83, "DD-PBE0": -2.45, "HISS": -2.36, "HSE06, relaxed": -1.86}, {"member": "cell 2, site 156", "note": "Its own metals are GaZn.", "r²SCAN": -0.48, "HSE06": -0.33, "DD-PBE0": -0.93, "HISS": -0.76, "HSE06, relaxed": -0.36}, {"member": "cell 3, site 93", "note": "Its own metals are Ga2.", "r²SCAN": -1.02, "HSE06": -0.96, "DD-PBE0": -1.66, "HISS": -1.59, "HSE06, relaxed": -0.98}, {"member": "cell 4, site 104", "note": "Its own metals are Zn3. A form of it settled lower while its hops were searched.", "r²SCAN": -1.38, "HSE06": -1.34, "DD-PBE0": -2.0, "HISS": -1.93, "HSE06, relaxed": -1.38}, {"member": "cell 5, site 164", "note": "Its own metals are GaZn. A form of it settled lower while its hops were searched.", "r²SCAN": -1.37, "HSE06": -1.2, "DD-PBE0": -1.85, "HISS": -1.73, "HSE06, relaxed": -1.23}, {"member": "cell 6, site 79", "note": "Its own metals are Zn2.", "r²SCAN": -1.56, "HSE06": -1.5, "DD-PBE0": -2.12, "HISS": -1.97, "HSE06, relaxed": -1.51}, {"member": "cell 7, site 112", "note": "Its own metals are Zn2. A form of it settled lower while its hops were searched.", "r²SCAN": -1.39, "HSE06": -1.35, "DD-PBE0": -2.03, "HISS": -1.99, "HSE06, relaxed": -1.33}, {"member": "cell 8, site 138", "note": "Its own metals are GaZn3. Its defect led to a lower form of the cell.", "r²SCAN": -2.01, "HSE06": -1.93, "DD-PBE0": -2.54, "HISS": -2.4, "HSE06, relaxed": -1.95}], "agreement": {"margin": 0.05, "all methods": {"on_each_member's_sign": {"agree": 8, "disagree": 0}, "on_each_pair's_order": {"agree": 22, "disagree": 0, "too_close_to_tell": 6}}, "HSE06 against r²SCAN": {"on_each_member's_sign": {"agree": 8, "disagree": 0}, "on_each_pair's_order": {"agree": 25, "disagree": 0, "too_close_to_tell": 3}, "mean_difference": 0.0762, "mean_absolute_difference_as_percent_of_the_mean_size": 5.5, "mean_absolute_difference_in_changes_between_members_as_percent_of_their_mean_size": 11.6}, "DD-PBE0 against r²SCAN": {"on_each_member's_sign": {"agree": 8, "disagree": 0}, "on_each_pair's_order": {"agree": 25, "disagree": 0, "too_close_to_tell": 3}, "mean_difference": -0.566, "mean_absolute_difference_as_percent_of_the_mean_size": 41.0, "mean_absolute_difference_in_changes_between_members_as_percent_of_their_mean_size": 15.9}, "HISS against r²SCAN": {"on_each_member's_sign": {"agree": 8, "disagree": 0}, "on_each_pair's_order": {"agree": 22, "disagree": 0, "too_close_to_tell": 6}, "mean_difference": -0.46, "mean_absolute_difference_as_percent_of_the_mean_size": 33.3, "mean_absolute_difference_in_changes_between_members_as_percent_of_their_mean_size": 25.2}, "HSE06, relaxed against r²SCAN": {"on_each_member's_sign": {"agree": 8, "disagree": 0}, "on_each_pair's_order": {"agree": 25, "disagree": 0, "too_close_to_tell": 3}, "mean_difference": 0.0562, "mean_absolute_difference_as_percent_of_the_mean_size": 4.4, "mean_absolute_difference_in_changes_between_members_as_percent_of_their_mean_size": 11.6}}}, {"quantity": "the barrier of the lowest hop found at charge −1 (Cl moves to another place), in eV", "methods_and_checks": ["Plane-wave PAW DFT in our DFT code, in periodic amorphous cells of about 72 metal atoms that a learned potential quenched and r²SCAN relaxed. r²SCAN found the structures, and the hybrids are single points there. DD-PBE0 has 1/ε∞ of exact exchange, and HISS is a double range-separated hybrid. Each site is an O that was chosen at random, apart from its cell's others. \"HSE06, relaxed\" is no single point, but has each structure converged again in HSE06. At each charge DFT relaxed starting structures about the site. Where a first round of those gave a form of the wanted sort, with an even number of electrons, a learned potential proposed more. The lowest form of that sort was taken, which needn't be the lowest in the cell. Where hops were searched, it then settled, step by step, into any lower minimum that it reaches with its charge kept, either over less than 0.2 eV or, if that minimum is no hop away, by a way no higher than its lowest hop. The film wasn't annealed about it. Only the ion Cl⁻ was searched, between the film's atoms or in the place of an O that it pushes out. The first starts lay within about 3.5 Å of the chosen O, and were followed wherever they relaxed to. A hop moves the defect by over 1.5 Å, or changes which anions are bonded to each other. It keeps its charge all the way, and in r²SCAN has a barrier back of at least 0.15 eV. Ways on which the charge leaves for a band weren't aimed at, and don't count. A move of under 2.5 Å counts only if the ion both loses a metal and gains one. Changing places with an O was hardly searched. A hop may only cross the void that it's in, and leaving that can take several times as much, so the lowest doesn't show how mobile it is. A hop's barrier is r²SCAN's highest saddle over the start, with no zero-point energy or correction for images. Where it has several, those within 0.1 eV of that one were tested too, and some lower ones, as where its prefactor is large. Its rate adds the waiting time over any of them that lengthens the wait by a quarter or more in some method. An untested one may still be the slowest. A rate is along that one way, and counts no time in any minimum but the start. A hop's end may fall further. A single hop may be undone, so these aren't the activation energies of diffusion. A hop is a site's lowest of its sort in r²SCAN, even where the defect would sooner ionise. A site has no value where none of that sort was converged, and may have none where its search suggests a lower one, so those that have one needn't be typical. Nor has it one in a method in which the hop is shallow, with a filled level at its start or a counted saddle over the conduction edge or within 0.3 eV of it. Of a site's hops that end with the same sort of bonds among anions, only the lowest counts, and none does where a lower way was left unjoined. At 14 sites of seven such defects in two compositions, r²SCAN's search was repeated with about twice the starts and paths. Two, of F and Cl in an O's place, found lower starts and hadn't ended. Of the others' 14 lowest barriers, eight stayed within 0.05 eV, and six fell, by 3 to 23%, so a lower hop is often missed. Converged again in cells four times as large, in r²SCAN at the lower cutoff, 13 barriers moved by 0.06 eV (root mean square; 4% of their mean), and one of them by about 20%. Another, which moves 26 atoms, didn't converge there. At the same structures, 94 r²SCAN barriers, none of them O₂'s, differed in VASP by 0.05 eV (root mean square; 4% of their mean), and the oxide ion's by 9%. Against the RPA at the same structures, 131 barriers of F, Cl, N₂ and the oxide ion differed by 8% in r²SCAN, 4% in HSE06, 5% in DD-PBE0 and 14% in HISS (root mean squares, over their mean of 1.3 eV). These defects' prefactors weren't tested, and nor was the harmonic approximation. We know of no measured barrier or rate that is surely this defect's, so these values are unchecked."], "members": [{"member": "cell 1, site 114", "note": "Its own metals are Ga. It starts from a lower form than the first search's, into which it settled.", "r²SCAN": 1.12, "HSE06": 1.15, "DD-PBE0": 1.12, "HISS": 1.14, "HSE06, relaxed": 1.16}, {"member": "cell 2, site 156", "note": "Its own metals are GaZn.", "r²SCAN": 1.15, "HSE06": 1.14, "DD-PBE0": 1.18, "HISS": 1.26, "HSE06, relaxed": 1.14}, {"member": "cell 3, site 93", "note": "Its own metals are Ga2.", "r²SCAN": 1.7, "HSE06": 1.69, "DD-PBE0": 1.72, "HISS": 1.75, "HSE06, relaxed": 1.69}, {"member": "cell 4, site 104", "note": "Its own metals are Zn3. It starts from a lower form than the first search's, into which it settled.", "r²SCAN": 0.84, "HSE06": 0.87, "DD-PBE0": 0.88, "HISS": 0.9, "HSE06, relaxed": 0.87}, {"member": "cell 5, site 164", "note": "Its own metals are GaZn. It starts from a lower form than the first search's, into which it settled.", "r²SCAN": 1.01, "HSE06": 0.91, "DD-PBE0": 0.8, "HISS": 0.63, "HSE06, relaxed": 0.93}, {"member": "cell 6, site 79", "note": "Its own metals are Zn2.", "r²SCAN": 1.35, "HSE06": 1.41, "DD-PBE0": 1.43, "HISS": 1.46, "HSE06, relaxed": 1.41}, {"member": "cell 7, site 112", "note": "Its own metals are Zn2. It starts from a lower form than the first search's, into which it settled.", "r²SCAN": 1.25, "HSE06": 1.37, "DD-PBE0": 1.44, "HISS": 1.7, "HSE06, relaxed": 1.37}, {"member": "cell 8, site 138", "note": "Its own metals are GaZn3. Its defect led to a lower form of the cell.", "r²SCAN": 1.5, "HSE06": 1.49, "DD-PBE0": 1.5, "HISS": 1.55, "HSE06, relaxed": 1.5}], "agreement": {"margin": 0.05, "all methods": {"on_each_member's_sign": {"agree": 8, "disagree": 0}, "on_each_pair's_order": {"agree": 23, "disagree": 3, "too_close_to_tell": 2}}, "HSE06 against r²SCAN": {"on_each_member's_sign": {"agree": 8, "disagree": 0}, "on_each_pair's_order": {"agree": 25, "disagree": 0, "too_close_to_tell": 3}, "mean_difference": 0.0137, "mean_absolute_difference_as_percent_of_the_mean_size": 3.7, "mean_absolute_difference_in_changes_between_members_as_percent_of_their_mean_size": 22.1}, "DD-PBE0 against r²SCAN": {"on_each_member's_sign": {"agree": 8, "disagree": 0}, "on_each_pair's_order": {"agree": 25, "disagree": 1, "too_close_to_tell": 2}, "mean_difference": 0.0187, "mean_absolute_difference_as_percent_of_the_mean_size": 5.7, "mean_absolute_difference_in_changes_between_members_as_percent_of_their_mean_size": 36.0}, "HISS against r²SCAN": {"on_each_member's_sign": {"agree": 8, "disagree": 0}, "on_each_pair's_order": {"agree": 23, "disagree": 3, "too_close_to_tell": 2}, "mean_difference": 0.0587, "mean_absolute_difference_as_percent_of_the_mean_size": 12.4, "mean_absolute_difference_in_changes_between_members_as_percent_of_their_mean_size": 69.7}, "HSE06, relaxed against r²SCAN": {"on_each_member's_sign": {"agree": 8, "disagree": 0}, "on_each_pair's_order": {"agree": 26, "disagree": 0, "too_close_to_tell": 2}, "mean_difference": 0.0187, "mean_absolute_difference_as_percent_of_the_mean_size": 3.5, "mean_absolute_difference_in_changes_between_members_as_percent_of_their_mean_size": 20.8}}}]}